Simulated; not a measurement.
{"formula": "BaAu4Al4", "space_group": "P4_2/nmc", "property": "orbital make-up of the electronic states", "method": {"name": "r²SCAN, with Löwdin's projections of the states", "program": "our DFT code", "known_error": "In our tests on 61 crystals, our DFT code and VASP agreed within 0.05 eV on a centre and 1 point on a share nine times in ten, but another choice of orbitals often changes a share by 10 to 60% of itself, and typically moves a centre by 0.1 eV, or by 0.3 for an early metal's d and 0.7 for a metal's p."}, "notes": ["Our DFT code projects the states on free atoms' orbitals, made orthogonal by Löwdin's method, and our own script averages over energy, so counts and shares are approximate.", "A shell's centre is the mean energy of the middle 80% of its filled states, over all its element's atoms, and its marks are the means around their 10% and 90% points. Its count includes its share of the bonds, so a formally empty shell has one too.", "Energies are from the Fermi level, and states are counted down to −12 eV, or −17 for Ba 5p and Al 3p. A shell may have gaps between its marks, so its centre is a mean and needn't be a level. Weight in a distant band can pull a mark far out, and the centre too.", "Densities of states are of both spins, and are converged to about 5%, except beside narrow peaks and in dips. Those at the Fermi level are averaged over about 0.1 eV, so beside a steep edge they take in its tail.", "The rest of the states lies in shells that aren't named, such as most elements' outer s, or in no orbital, as between the atoms. Most metals' empty p shells aren't projected on, so their neighbours' counts and shares take in part of that weight.", "The empty d shell of Ba is projected on for the shares, and not for the counts.", "The d shell of Ba is wide enough to take in part of the neighbours' states, so its weight at the Fermi level can be too high.", "These states are calculated without spin–orbit coupling, which would split Au 5d and Ba 5p.", "The remaining notes are on the crystal's structure and ground state.", "Another structure of this formula, one from Alexandria in space group I4/m, lies 58 meV per atom below the crystal."], "values": {"filled_shells": {"Ba 5p": {"electrons_per_atom": 6.0, "centre_eV": -13.63, "lower_mark_eV": -13.7, "upper_mark_eV": -12.7}, "Au 5d": {"electrons_per_atom": 9.6, "centre_eV": -5.4, "lower_mark_eV": -6.7, "upper_mark_eV": -4.0}, "Al 3p": {"electrons_per_atom": 2.4, "centre_eV": -3.52, "lower_mark_eV": -7.7, "upper_mark_eV": -0.4}}, "states_at_the_fermi_level_per_eV_per_atom": 0.39, "mean_states_per_eV_per_atom_in_ranges_from_the_fermi_level": {"−1.5 to 0 eV": 0.37, "−0.3 to 0 eV": 0.41, "0 to 0.3 eV": 0.39, "0 to 1.5 eV": 0.29}, "shares_at_the_fermi_level_percent": {"Al 3p": 52, "Ba 5d": 18, "Au 5d": 9, "the rest": 21}, "states_at_the_fermi_level_per_eV_per_atom_of_its_element": {"Ba 5d": 0.63, "Au 5d": 0.084, "Al 3p": 0.46}}, "structure": {"origin_choice": 2, "cell": {"a": 6.459, "c": 8.816}, "sites": [["Ba", "2a", 0.75, 0.25, 0.75], ["Au", "8g", 0.25, 0.0387, 0.572], ["Al", "8g", 0.25, 0.0099, 0.8662]], "relaxed_in": "r²SCAN", "starting_structure": "a calculated one from the Alexandria database"}, "ground_state": {"method": "r²SCAN", "program": "our DFT code", "energy_above_hull_meV_per_atom": 58, "magnetic_order": "none"}, "notes_on_the_results": {"notes": ["Within 1.5 eV of the Fermi level the density of states, per eV and atom and averaged over about 0.1 eV, is highest (0.49) at −0.65 eV. It stays above half of that from −2.53 to +0.68 eV, which reaches beyond those 1.5 eV. Within 1.5 eV of the Fermi level it is lowest (0.19) at +0.95 eV."]}, "run_times": {"this_property": ["Our DFT code, r²SCAN single point with density of states, 2 runs (18 atoms, 144 k-points, 800-point k-mesh for the density of states): 53 to 57 s each on 16 vCPUs (Intel Xeon).", "Of these, the runs added for the analysis of the shells (methods run: r²SCAN) used 15 vCPU-minutes.", "Of these, the runs added for the analysis of the Fermi level (methods run: r²SCAN) used 14 vCPU-minutes.", "A calculation may also rest on runs that weren't added for it."]}}